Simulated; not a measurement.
{"formula": "NbVO4", "space_group": "C2/c", "property": "refractive index and optical absorption", "method": {"name": "r²SCAN+U by independent particles, moved to HSE06's gap, without excitons, local fields, phonons or spin–orbit coupling", "program": "dft", "known_error": "We have no test on magnets, and in our tests on 54 other crystals with direct gaps over 1.2 eV, it missed the refractive index measured below the gap by 3% on average."}, "notes": ["HSE06 can hold up moments and open a false gap in a compound that is really a metal, as many with one d electron or a mixed valence are.", "The onsets share the error of HSE06's gap. In our tests on seven magnetic oxides of Ti or V, HSE06's gap was 0.9 to 2.2 eV wider than the measured one.", "The remaining notes are on the crystal's structure and ground state.", "In our tests on oxides, the gap in r²SCAN with a U missed measured ones by 0.5 eV on average, and was about as often too wide as too narrow.", "r²SCAN+U can choose the wrong magnetic order, or give one to a crystal that really has none."], "caution": "Some of these results are doubtful; see the notes after them.", "values": {"refractive_index_at_long_wavelengths": 2.47, "electronic_permittivity": 6.11, "refractive_index_at_589_nm": 2.68, "refractive_index_at_589_nm_by_polarisation": {"along b": 2.51, "at 7° from c": 2.69, "nearly perpendicular to the bc plane": 2.82}, "birefringence_at_long_wavelengths": 0.24, "birefringence_at_589_nm": 0.312, "abbe_number": null, "onset_of_direct_absorption_at_1_per_μm_eV": 2.33, "onset_above_band_gap_eV": 0.14, "onset_of_direct_absorption_at_10_per_μm_eV": 2.67, "direct_absorption_at_589_nm_per_μm": 0, "efficiency_of_an_ideal_solar_cell_0.5_μm_thick_by_direct_absorption_percent": 15.0}, "structure": {"cell": {"a": 6.596, "b": 10.305, "c": 4.872, "beta": 132.5}, "sites": [["Nb", "4e", 0, 0.1314, 0.25], ["V", "4e", 0, 0.5975, 0.25], ["O", "8f", 0.199, 0.2905, 0.6786], ["O", "8f", 0.2384, 0.0357, 0.7364]], "relaxed_in": "r²SCAN+U (U = 1 eV on V)", "starting_structure": "a calculated one from the Materials Project"}, "ground_state": {"method": "r²SCAN+U", "program": "dft", "energy_above_hull_meV_per_atom": 78, "magnetic_order": "antiferromagnetic"}, "notes_on_the_results": {"notes": ["Every transition is moved up by 1.15 eV, which makes the least direct gap 2.23 eV, as in HSE06. The band gap in HSE06 is 2.19 eV, and without phonons nothing is absorbed between the two.", "The transition across r²SCAN+U's least direct gap is forbidden or nearly so: its Kane energy 2|p|²/m is under 0.01 eV. No transition at that point up to 3.0 eV higher has a mean Kane energy of 1 eV.", "Some polarisation reaches 1 per μm at 2.32 eV, and at 2.40 eV all of them do, a spread of 0.09 eV. The first polarisation lies at 58° from b and the last at 30° from a, 87° apart.", "Up to 9 eV, the mean ε₂, smoothed by 0.1 eV, has peaks of 3.3 at 3.1 eV and 8.6 at 8.2 eV.", "The mean index rises by 0.2578 from 656 to 486 nm, for an Abbe number of 6.5, which doesn't count, since the crystal absorbs at or near those wavelengths.", "Sunlight (AM1.5G) offers 10.8 mA/cm² above the band gap of 2.19 eV, of which a film 500 nm thick on a mirror, with no reflection at its front, absorbs 8.6. With only the radiative loss of a perfect absorber with that gap, a film's efficiency would be 15.0%. That is as uncertain as the absorption near the edge.", "The shift exceeds the gap that it corrects, so the strength of the absorption near the edge is uncertain. Where that absorption is strong, the index is uncertain too, even at long wavelengths. In a magnet one shift for all transitions is crude, and those within an ion's own shell, which colour many such crystals, are missing.", "The remaining notes are on the crystal's structure and ground state.", "The crystal lies 78 meV per atom above another structure of this formula, one from OQMD in space group C2/m."]}, "run_times": {"this_property": ["HSE06 single point with band energies (24 atoms, 32 k-points, bands at 8 k-points, spin-polarised): 54 s on 16 vCPUs (AMD EPYC).", "r²SCAN+U single point with independent-particle optics (24 atoms, 180 k-points, 200 bands, k·p interpolation between the k-points, spin-polarised): 2.4 min on 16 vCPUs (AMD EPYC).", "r²SCAN+U single point with independent-particle optics (24 atoms, 180 k-points, 1 k-point for the optics, 70 empty bands, spin-polarised): 96 s on 16 vCPUs (AMD EPYC).", "Together these used 78 vCPU-minutes."]}}